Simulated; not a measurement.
{"formula": "C7H5KO5S", "space_group": "P-1", "property": "spin–orbit splittings at the band edges", "method": {"name": "r²SCAN with spin–orbit coupling", "program": "dft", "known_error": "In our tests on 11 semiconductors with no atom heavier than tellurium, r²SCAN's split-off energies were typically 5% under the measured ones (in Carrier and Wei, arXiv:cond-mat/0403409), while its gaps are usually too narrow, and its spin splittings have had only one test against measurement (Sakano et al., arXiv:1205.3005)."}, "notes": ["The bands, and so the gap, were made self-consistent with spin–orbit coupling, with no atom moved.", "The crystal has an inversion, which with time reversal keeps every level twofold, so no band's spins are split.", "Coordinates of k are in the reciprocal axes of the conventional cell.", "The remaining notes are on the crystal's structure and ground state.", "The gap in r²SCAN+rVV10 is typically 20 to 30% too narrow, by our tests."], "caution": "The crystal's structure or ground state is in some doubt; see the notes after the results.", "structure": {"cell": {"a": 6.224, "b": 7.496, "c": 9.819, "alpha": 107.57, "beta": 99.72, "gamma": 101.67}, "sites": [["K", "2i", 0.2001, 0.2692, 0.0564], ["H", "2i", -0.0115, 0.8566, 0.2829], ["H", "2i", 0.0734, 0.1996, 0.487], ["H", "2i", 0.2921, 0.6282, 0.8605], ["H", "2i", 0.375, 0.2798, 0.6434], ["H", "2i", 0.4321, 0.323, 0.4095], ["C", "2i", 0.0769, 0.7811, 0.4755], ["C", "2i", 0.1112, 0.8107, 0.3475], ["C", "2i", 0.1835, 0.6946, 0.6946], ["C", "2i", 0.2378, 0.7292, 0.562], ["C", "2i", 0.3091, 0.7856, 0.3054], ["C", "2i", 0.4384, 0.7105, 0.5214], ["C", "2i", 0.4723, 0.7366, 0.3917], ["O", "2i", 0.0055, 0.706, 0.7277], ["O", "2i", 0.2277, 0.9513, 0.1139], ["O", "2i", 0.2614, 0.6219, 0.0244], ["O", "2i", 0.342, 0.6433, 0.772], ["O", "2i", 0.4004, 0.1137, 0.8384], ["S", "2i", 0.3564, 0.8177, 0.1399]], "relaxed_in": "r²SCAN+rVV10", "starting_structure": "a measured one from the Crystallography Open Database"}, "values": {"r²SCAN_gap_without_the_coupling_eV": 3.87, "r²SCAN_gap_with_the_coupling_eV": 3.87, "valence_top_at": "zone-boundary point k = (0.5, −0.5, 0.5)", "conduction_bottom_at": "near k = (0.21, 0.29, −0.54)", "valence_spin_splitting_meV": 0, "valence_spin_splitting_coefficient_α_eV_Å": 0, "conduction_spin_splitting_meV": 0, "conduction_spin_splitting_coefficient_α_eV_Å": 0}, "ground_state": {"method": "r²SCAN+rVV10", "program": "dft", "energy_above_hull_meV_per_atom": 168, "magnetic_order": "none"}, "notes_on_the_results": {"notes": ["Without the coupling, neither edge is a threefold level that lies clear of the other bands, so no split-off energy is given.", "The remaining notes are on the crystal's structure and ground state.", "Its volume ends 5% smaller than in the measured structure from which it began."]}, "run_times": {"this_property": ["r²SCAN single point, 2 runs (38 atoms): 15 s (120 k-points) and 21 s (36 k-points) on 16 vCPUs.", "r²SCAN single point with band energies, 3 runs (38 atoms, 36 k-points): from 13 s (bands at 30 k-points) to 22 s (bands at 118 k-points) on 16 vCPUs (AMD EPYC), summing to 51 s.", "r²SCAN+SOC single point with band energies (38 atoms, 36 k-points, with a search for the band edges over many further k-points): 32 s on 16 vCPUs (AMD EPYC).", "Together these used 32 vCPU-minutes."]}}